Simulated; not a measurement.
{"formula": "Hf7ZrO16", "space_group": "P-1", "property": "electronic permittivity and Born charges", "method": {"name": "HSE06 perturbation theory, with the ions held, on the structure from r²SCAN", "program": "dft", "known_error": "In our tests of HSE06 on 19 crystals without moments, the electronic permittivity was typically 2% from the measured one, and at worst 35% too low."}, "notes": ["Those differ slightly, which adds to the error of any difference between the runs, and can by itself fail a check.", "The indices and the reflectance, at normal incidence, hold well below the gap and above the vibrations, and the polarisability is by Clausius and Mossotti's relation. A single permittivity is a mean over directions, and the single index and the reflectance follow from the mean electronic permittivity. The principal indices are listed lowest first, and the birefringence is their spread.", "Tensors have x along a and y in the plane of a and b, and a Born tensor is that of the atom at its site's listed position, with a row for each direction of the field. An element's sites are numbered in the structure's order.", "The structure's stability wasn't tested in HSE06.", "The values leave out spin–orbit coupling.", "The remaining notes are on the crystal's structure and ground state.", "The gap in r²SCAN is typically 20 to 30% too narrow, by our tests."], "caution": "Some of these results are doubtful; see the notes after them.", "structure": {"cell": {"a": 8.501, "b": 8.502, "c": 9.49, "alpha": 110.88, "beta": 108.04, "gamma": 104.81}, "sites": [["Hf", "2i", 0.1248, 0.1172, 0.284], ["Hf", "2i", 0.1249, 0.6171, 0.784], ["Hf", "2i", 0.1667, 0.4087, 0.0337], ["Hf", "2i", 0.166, 0.9085, 0.5341], ["Hf", "2i", 0.3331, 0.091, 0.9659], ["Hf", "2i", 0.3327, 0.59, 0.4655], ["Hf", "2i", 0.375, 0.3833, 0.7161], ["Zr", "2i", 0.3758, 0.8832, 0.2169], ["O", "2i", 0.0886, 0.1317, 0.887], ["O", "2i", 0.0887, 0.6315, 0.387], ["O", "2i", 0.1094, 0.6458, 0.0139], ["O", "2i", 0.1103, 0.1475, 0.5154], ["O", "2i", 0.1317, 0.345, 0.2349], ["O", "2i", 0.1318, 0.8452, 0.7348], ["O", "2i", 0.2442, 0.9525, 0.3635], ["O", "2i", 0.2447, 0.4518, 0.8629], ["O", "2i", 0.2551, 0.0494, 0.1371], ["O", "2i", 0.2552, 0.5479, 0.637], ["O", "2i", 0.3667, 0.1546, 0.7648], ["O", "2i", 0.3678, 0.6529, 0.2649], ["O", "2i", 0.3896, 0.3528, 0.4847], ["O", "2i", 0.3895, 0.8528, 0.9837], ["O", "2i", 0.4098, 0.8668, 0.612], ["O", "2i", 0.4113, 0.368, 0.1122]], "relaxed_in": "r²SCAN", "starting_structure": "an ordered model of a disordered alloy, made by putting other elements into a structure from the Materials Project or the Crystallography Open Database and relaxing it with the learned potential PET-OMat"}, "values": {"electronic_permittivity": 4.3, "refractive_index": 2.07, "principal_refractive_indices": [2.027, 2.093, 2.103], "birefringence": 0.076, "reflectance_below_the_gap": 0.122, "electronic_polarisability_Å3_per_formula_unit": 34.7, "electronic_permittivity_tensor": [[4.37, 0.01, -0.1], [0.01, 4.37, 0.08], [-0.1, 0.08, 4.18]], "born_charges_e": [{"site": "Hf1", "mean": 5.08, "tensor": [[5.27, 0.01, -0.09], [0.03, 5.16, 0.34], [0.06, 0.55, 4.82]]}, {"site": "Hf2", "mean": 5.09, "tensor": [[5.22, 0.05, -0.09], [0.05, 5.17, 0.33], [0.08, 0.53, 4.87]]}, {"site": "Hf3", "mean": 5.08, "tensor": [[5.17, 0.02, -0.34], [0.03, 5.25, 0.04], [-0.48, -0.19, 4.84]]}, {"site": "Hf4", "mean": 5.11, "tensor": [[5.23, 0.07, -0.35], [0.07, 5.22, 0], [-0.47, -0.23, 4.88]]}, {"site": "Hf5", "mean": 5.08, "tensor": [[5.15, 0.03, -0.35], [0.04, 5.26, -0.01], [-0.52, -0.22, 4.84]]}, {"site": "Hf6", "mean": 5.1, "tensor": [[5.12, 0.04, -0.32], [0.03, 5.29, -0.01], [-0.5, -0.16, 4.88]]}, {"site": "Hf7", "mean": 5.09, "tensor": [[5.23, 0.01, -0.1], [0.01, 5.18, 0.33], [0.05, 0.52, 4.85]]}, {"site": "Zr", "mean": 5.16, "tensor": [[5.29, 0.05, -0.1], [0.05, 5.24, 0.34], [0.05, 0.53, 4.93]]}, {"site": "O1", "mean": -2.57, "tensor": [[-2.44, 0.06, -0.56], [0.19, -2.82, -1.27], [-0.43, -1.18, -2.44]]}, {"site": "O2", "mean": -2.57, "tensor": [[-2.43, 0.05, -0.56], [0.18, -2.81, -1.28], [-0.44, -1.19, -2.46]]}, {"site": "O3", "mean": -2.53, "tensor": [[-2.93, -0.21, -0.1], [-0.2, -2.23, -0.03], [-0.18, -0.06, -2.41]]}, {"site": "O4", "mean": -2.53, "tensor": [[-2.97, -0.2, -0.1], [-0.2, -2.23, -0.02], [-0.18, -0.06, -2.4]]}, {"site": "O5", "mean": -2.52, "tensor": [[-2.18, 0.01, -0.02], [-0.01, -2.99, 0.09], [0, 0.17, -2.4]]}, {"site": "O6", "mean": -2.52, "tensor": [[-2.2, -0.01, 0], [-0.02, -2.97, 0.11], [0, 0.19, -2.41]]}, {"site": "O7", "mean": -2.59, "tensor": [[-2.92, 0.08, 1.14], [-0.07, -2.37, 0.86], [1.07, 0.73, -2.46]]}, {"site": "O8", "mean": -2.56, "tensor": [[-2.85, 0.08, 1.09], [-0.05, -2.39, 0.85], [1.04, 0.72, -2.45]]}, {"site": "O9", "mean": -2.56, "tensor": [[-2.85, 0.09, 1.08], [-0.04, -2.4, 0.87], [1.02, 0.75, -2.44]]}, {"site": "O10", "mean": -2.57, "tensor": [[-2.84, 0.08, 1.08], [-0.05, -2.4, 0.87], [1.03, 0.71, -2.46]]}, {"site": "O11", "mean": -2.52, "tensor": [[-2.21, 0.01, 0], [0, -2.96, 0.1], [0.01, 0.19, -2.39]]}, {"site": "O12", "mean": -2.54, "tensor": [[-2.17, 0.01, -0.01], [0, -3.04, 0.1], [0.01, 0.18, -2.41]]}, {"site": "O13", "mean": -2.52, "tensor": [[-2.91, -0.2, -0.09], [-0.18, -2.25, -0.01], [-0.17, -0.06, -2.39]]}, {"site": "O14", "mean": -2.52, "tensor": [[-2.91, -0.22, -0.1], [-0.2, -2.24, -0.02], [-0.15, -0.03, -2.42]]}, {"site": "O15", "mean": -2.59, "tensor": [[-2.43, 0.01, -0.58], [0.15, -2.84, -1.3], [-0.47, -1.22, -2.49]]}, {"site": "O16", "mean": -2.57, "tensor": [[-2.43, 0.07, -0.54], [0.19, -2.83, -1.29], [-0.43, -1.18, -2.44]]}]}, "ground_state": {"method": "r²SCAN", "program": "dft", "energy_above_hull_meV_per_atom": 0, "magnetic_order": "none"}, "notes_on_the_results": {"notes": ["The field's k-mesh was a little too coarse. So HSE06's response is corrected by two thirds of the change that r²SCAN shows from that mesh to a converged one, since HSE06's electronic permittivity changed by about that share in our tests. Uncorrected, the mean electronic permittivity is 4.29."]}, "run_times": {"this_property": ["HSE06 single point (48 atoms, 8 k-points): 55 s on 16 vCPUs (AMD EPYC).", "HSE06 DFPT permittivity and Born charges with their ground state (48 atoms, 8 k-points): 33 min on 32 vCPUs (AMD EPYC).", "r²SCAN DFPT permittivity and Born charges with their ground state (48 atoms, 8 k-points): 5.6 min on 16 vCPUs (AMD EPYC).", "r²SCAN DFPT permittivity and Born charges with their ground state (48 atoms, 3×3×3 k-mesh, further k-points of its own for the field's response): 84 s on 16 vCPUs (AMD EPYC).", "Together these used 19 vCPU-hours."]}}